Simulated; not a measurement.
{"material": "amorphous Sc₀.₅Si₀.₅O₁.₀₇N₀.₄₆ on GaN", "family": "amorphous insulators on GaN and silicon carbide", "design": {"channel": "GaN", "host": "Si", "guest": "Sc", "share": 0.5, "nitrogen": 0.3}, "what": "one periodic stack of amorphous Sc₀.₅Si₀.₅O₁.₀₇N₀.₄₆ and GaN(0001), with two interfaces", "formula": "Ga120Sc24H18N144O57Si24", "method": "Quenched from the melt with the learned potential PET-MAD, and partly relaxed in r²SCAN with the channel's inner planes held. The barriers use this stack's line-up, HSE06 edges for the channel, and dielectric-dependent PBE0 edges for the vibrating glass. The channel is two mirrored halves, whose backs are capped with hydrogen and face each other across a gap.", "check_against_measurements": {"summary": "Barriers for holes were compared with 18 photoemission values from three groups, mostly of simple oxides on GaN. A change of insulator within one group's values was 0.63 eV off, against 1.03 eV for predicting no change, but among the metal oxides alone it was hardly better than predicting no change. Barriers for electrons failed the same check (1.6 eV off, no better than no change), and oxynitrides, the interface's own dipole and the other properties are unchecked.", "properties": {"barrier for holes": {"bar": "missed, with an error in a change of 0.63 eV, where 0.5 was allowed and predicting no change gives 1.03", "least_change_taken_as_resolved": "0.65 eV"}}, "failed": {"barrier for electrons": "an error in a change of 1.63 eV, against a bar of 0.50 and 1.60 for predicting no change"}}, "known_limit": "Against 12 measured cases on GaN and SiC, ten of this method's conduction edges were within about 0.8 eV, as often high as low. MgO's was about 3 eV too low, and that of an oxide of Al and Ti 1.5 eV too high. So a change in the barrier for electrons between insulators was no better than predicting none.", "caveats": ["By our own rule, a cell is partly crystallised if its cations' strongest Bragg peak is over half a perfect crystal's. Glassy ones have 0.15 to 0.4 of it, and some lie between.", "The hybrid's gaps of these glasses can miss those of real films by about 2 eV either way. Silica's is 9.9 eV against a measured 8.9 (Afanas'ev and Stesmans, 2000), and MgO's barriers on GaN are 2.3 eV for holes and 0.1 for electrons, against a measured 1.2 and 2.8 (Supardan and colleagues, 2019)."], "against_photoemission": "This very pair wasn't compared. In the check's SiO₂ on GaN, the barrier for holes is within 0.1 eV of the median of 2 series of measurements (whose values span 1.2 eV). Nitrogen moves the valence edge, and this design may miss by another amount.", "quench_ps": 13.8, "partly_crystallised": false, "strongest_bragg_peak_of_the_cations": 0.162, "barriers_ev": {"electrons": 1.933, "holes": 0.533}, "r2scan_gap_at_one_k_point_ev": 1.502, "largest_force_left_ev_angstrom": 0.087, "structure_from_learned_potential": {"lattice_angstrom": [[9.567, 5.524, 0.0], [-9.567, 5.524, 0.0], [0.0, 0.0, 45.607]], "sites_fractional": [["Ga", 0.9966, 0.4961, 0.6165], ["Ga", 0.1703, 0.8305, 0.6162], ["Ga", 0.9971, 0.9989, 0.615], ["Ga", 0.1724, 0.3367, 0.6155], ["Ga", 0.3333, 0.6642, 0.6149], ["Ga", 0.3386, 0.1629, 0.6199], ["Ga", 0.4983, 0.4957, 0.6147], ["Ga", 0.6653, 0.8314, 0.613], ["Ga", 0.5003, 0.9984, 0.617], ["Ga", 0.6649, 0.3339, 0.6077], ["Ga", 0.8295, 0.6658, 0.6179], ["Ga", 0.8322, 0.1631, 0.6119], ["N", 0.1626, 0.6613, 0.6013], ["N", 0.3345, 0.9979, 0.6022], ["N", 0.1707, 0.1664, 0.6034], ["N", 0.3352, 0.5003, 0.6002], ["N", 0.4984, 0.8336, 0.6006], ["N", 0.4968, 0.3296, 0.6002], ["N", 0.6646, 0.6645, 0.6009], ["N", 0.831, 0.9973, 0.599], ["N", 0.6631, 0.1651, 0.6005], ["N", 0.8333, 0.501, 0.6012], ["N", 0.0012, 0.8305, 0.6032], ["N", 0.0016, 0.3319, 0.6018], ["Ga", 0.1665, 0.6664, 0.5586], ["Ga", 0.3335, 0.0001, 0.5592], ["Ga", 0.1679, 0.1668, 0.5595], ["Ga", 0.3337, 0.5006, 0.5579], ["Ga", 0.4995, 0.8334, 0.5582], ["Ga", 0.4973, 0.3325, 0.5575], ["Ga", 0.6666, 0.6662, 0.5583], ["Ga", 0.8332, 0.999, 0.5571], ["Ga", 0.6651, 0.1645, 0.5572], ["Ga", 0.8353, 0.5023, 0.5578], ["Ga", 0.0004, 0.8327, 0.5593], ["Ga", 0.0013, 0.3341, 0.5584], ["N", 0.0, 0.5, 0.5442], ["N", 0.1667, 0.8333, 0.5442], ["N", 0.0, 0.0, 0.5442], ["N", 0.1667, 0.3333, 0.5442], ["N", 0.3333, 0.6667, 0.5442], ["N", 0.3333, 0.1667, 0.5442], ["N", 0.5, 0.5, 0.5442], ["N", 0.6667, 0.8333, 0.5442], ["N", 0.5, 0.0, 0.5442], ["N", 0.6667, 0.3333, 0.5442], ["N", 0.8333, 0.6667, 0.5442], ["N", 0.8333, 0.1667, 0.5442], ["Ga", 0.0, 0.5, 0.5013], ["Ga", 0.1667, 0.8333, 0.5013], ["Ga", 0.0, 0.0, 0.5013], ["Ga", 0.1667, 0.3333, 0.5013], ["Ga", 0.3333, 0.6667, 0.5013], ["Ga", 0.3333, 0.1667, 0.5013], ["Ga", 0.5, 0.5, 0.5013], ["Ga", 0.6667, 0.8333, 0.5013], ["Ga", 0.5, 0.0, 0.5013], ["Ga", 0.6667, 0.3333, 0.5013], ["Ga", 0.8333, 0.6667, 0.5013], ["Ga", 0.8333, 0.1667, 0.5013], ["N", 0.1667, 0.6667, 0.4873], ["N", 0.3333, 1.0, 0.4873], ["N", 0.1667, 0.1667, 0.4873], ["N", 0.3333, 0.5, 0.4873], ["N", 0.5, 0.8333, 0.4873], ["N", 0.5, 0.3333, 0.4873], ["N", 0.6667, 0.6667, 0.4873], ["N", 0.8333, 1.0, 0.4873], ["N", 0.6667, 0.1667, 0.4873], ["N", 0.8333, 0.5, 0.4873], ["N", 0.0, 0.8333, 0.4873], ["N", 1.0, 0.3333, 0.4873], ["Ga", 0.1667, 0.6667, 0.4444], ["Ga", 0.3333, 1.0, 0.4444], ["Ga", 0.1667, 0.1667, 0.4444], ["Ga", 0.3333, 0.5, 0.4444], ["Ga", 0.5, 0.8333, 0.4444], ["Ga", 0.5, 0.3333, 0.4444], ["Ga", 0.6667, 0.6667, 0.4444], ["Ga", 0.8333, 1.0, 0.4444], ["Ga", 0.6667, 0.1667, 0.4444], ["Ga", 0.8333, 0.5, 0.4444], ["Ga", 0.0, 0.8333, 0.4444], ["Ga", 1.0, 0.3333, 0.4444], ["N", 0.0, 0.5, 0.4303], ["N", 0.1667, 0.8333, 0.4303], ["N", 0.0, 0.0, 0.4303], ["N", 0.1667, 0.3333, 0.4303], ["N", 0.3333, 0.6667, 0.4303], ["N", 0.3333, 0.1667, 0.4303], ["N", 0.5, 0.5, 0.4303], ["N", 0.6667, 0.8333, 0.4303], ["N", 0.5, 0.0, 0.4303], ["N", 0.6667, 0.3333, 0.4303], ["N", 0.8333, 0.6667, 0.4303], ["N", 0.8333, 0.1667, 0.4303], ["Ga", 0.0, 0.5, 0.3874], ["Ga", 0.1667, 0.8333, 0.3874], ["Ga", 0.0, 0.0, 0.3874], ["Ga", 0.1667, 0.3333, 0.3874], ["Ga", 0.3333, 0.6667, 0.3874], ["Ga", 0.3333, 0.1667, 0.3874], ["Ga", 0.5, 0.5, 0.3874], ["Ga", 0.6667, 0.8333, 0.3874], ["Ga", 0.5, 0.0, 0.3874], ["Ga", 0.6667, 0.3333, 0.3874], ["Ga", 0.8333, 0.6667, 0.3874], ["Ga", 0.8333, 0.1667, 0.3874], ["N", 0.1667, 0.6667, 0.3734], ["N", 0.3333, 1.0, 0.3734], ["N", 0.1667, 0.1667, 0.3734], ["N", 0.3333, 0.5, 0.3734], ["N", 0.5, 0.8333, 0.3734], ["N", 0.5, 0.3333, 0.3734], ["N", 0.6667, 0.6667, 0.3734], ["N", 0.8333, 1.0, 0.3734], ["N", 0.6667, 0.1667, 0.3734], ["N", 0.8333, 0.5, 0.3734], ["N", 0.0, 0.8333, 0.3734], ["N", 1.0, 0.3333, 0.3734], ["H", 0.3333, 1.0, 0.351], ["H", 0.1667, 0.1667, 0.351], ["H", 0.3333, 0.5, 0.351], ["H", 0.5, 0.8333, 0.351], ["H", 0.6667, 0.6667, 0.351], ["H", 0.6667, 0.1667, 0.351], ["H", 0.8333, 0.5, 0.351], ["H", 0.0, 0.8333, 0.351], ["H", 1.0, 0.3333, 0.351], ["Ga", 0.9993, 0.5013, 0.0025], ["Ga", 0.1691, 0.8369, 0.9993], ["Ga", 0.0074, 0.013, 0.0017], ["Ga", 0.1731, 0.3453, 0.0002], ["Ga", 0.3368, 0.6747, 0.0002], ["Ga", 0.3374, 0.1735, 0.9999], ["Ga", 0.505, 0.5058, 0.0011], ["Ga", 0.6747, 0.8399, 0.9969], ["Ga", 0.5013, 0.0048, 0.0029], ["Ga", 0.6684, 0.3388, 0.0012], ["Ga", 0.8335, 0.6702, 0.0006], ["Ga", 0.8342, 0.1677, 0.999], ["N", 0.1686, 0.6698, 0.0143], ["N", 0.3337, 0.0052, 0.0146], ["N", 0.1751, 0.1794, 0.0144], ["N", 0.3406, 0.5104, 0.0137], ["N", 0.5066, 0.8384, 0.0135], ["N", 0.5031, 0.3394, 0.015], ["N", 0.6684, 0.673, 0.0138], ["N", 0.8356, 0.0036, 0.0143], ["N", 0.6694, 0.172, 0.014], ["N", 0.8327, 0.5041, 0.0159], ["N", 0.003, 0.839, 0.0135], ["N", 0.0005, 0.3337, 0.0142], ["Ga", 0.1671, 0.6674, 0.0571], ["Ga", 0.3327, 0.0007, 0.0572], ["Ga", 0.1683, 0.1686, 0.0571], ["Ga", 0.3343, 0.5013, 0.057], ["Ga", 0.5017, 0.8335, 0.0567], ["Ga", 0.5004, 0.3339, 0.0574], ["Ga", 0.6672, 0.6681, 0.0567], ["Ga", 0.8329, 1.0, 0.0568], ["Ga", 0.6679, 0.1679, 0.0571], ["Ga", 0.8329, 0.5005, 0.0578], ["Ga", 0.0006, 0.8338, 0.0567], ["Ga", 0.9997, 0.3325, 0.0569], ["N", 0.0, 0.5, 0.071], ["N", 0.1667, 0.8333, 0.071], ["N", 0.0, 0.0, 0.071], ["N", 0.1667, 0.3333, 0.071], ["N", 0.3333, 0.6667, 0.071], ["N", 0.3333, 0.1667, 0.071], ["N", 0.5, 0.5, 0.071], ["N", 0.6667, 0.8333, 0.071], ["N", 0.5, 0.0, 0.071], ["N", 0.6667, 0.3333, 0.071], ["N", 0.8333, 0.6667, 0.071], ["N", 0.8333, 0.1667, 0.071], ["Ga", 0.0, 0.5, 0.1139], ["Ga", 0.1667, 0.8333, 0.1139], ["Ga", 0.0, 0.0, 0.1139], ["Ga", 0.1667, 0.3333, 0.1139], ["Ga", 0.3333, 0.6667, 0.1139], ["Ga", 0.3333, 0.1667, 0.1139], ["Ga", 0.5, 0.5, 0.1139], ["Ga", 0.6667, 0.8333, 0.1139], ["Ga", 0.5, 0.0, 0.1139], ["Ga", 0.6667, 0.3333, 0.1139], ["Ga", 0.8333, 0.6667, 0.1139], ["Ga", 0.8333, 0.1667, 0.1139], ["N", 0.1667, 0.6667, 0.1279], ["N", 0.3333, 1.0, 0.1279], ["N", 0.1667, 0.1667, 0.1279], ["N", 0.3333, 0.5, 0.1279], ["N", 0.5, 0.8333, 0.1279], ["N", 0.5, 0.3333, 0.1279], ["N", 0.6667, 0.6667, 0.1279], ["N", 0.8333, 1.0, 0.1279], ["N", 0.6667, 0.1667, 0.1279], ["N", 0.8333, 0.5, 0.1279], ["N", 0.0, 0.8333, 0.1279], ["N", 1.0, 0.3333, 0.1279], ["Ga", 0.1667, 0.6667, 0.1708], ["Ga", 0.3333, 1.0, 0.1708], ["Ga", 0.1667, 0.1667, 0.1708], ["Ga", 0.3333, 0.5, 0.1708], ["Ga", 0.5, 0.8333, 0.1708], ["Ga", 0.5, 0.3333, 0.1708], ["Ga", 0.6667, 0.6667, 0.1708], ["Ga", 0.8333, 1.0, 0.1708], ["Ga", 0.6667, 0.1667, 0.1708], ["Ga", 0.8333, 0.5, 0.1708], ["Ga", 0.0, 0.8333, 0.1708], ["Ga", 1.0, 0.3333, 0.1708], ["N", 0.0, 0.5, 0.1849], ["N", 0.1667, 0.8333, 0.1849], ["N", 0.0, 0.0, 0.1849], ["N", 0.1667, 0.3333, 0.1849], ["N", 0.3333, 0.6667, 0.1849], ["N", 0.3333, 0.1667, 0.1849], ["N", 0.5, 0.5, 0.1849], ["N", 0.6667, 0.8333, 0.1849], ["N", 0.5, 0.0, 0.1849], ["N", 0.6667, 0.3333, 0.1849], ["N", 0.8333, 0.6667, 0.1849], ["N", 0.8333, 0.1667, 0.1849], ["Ga", 0.0, 0.5, 0.2278], ["Ga", 0.1667, 0.8333, 0.2278], ["Ga", 0.0, 0.0, 0.2278], ["Ga", 0.1667, 0.3333, 0.2278], ["Ga", 0.3333, 0.6667, 0.2278], ["Ga", 0.3333, 0.1667, 0.2278], ["Ga", 0.5, 0.5, 0.2278], ["Ga", 0.6667, 0.8333, 0.2278], ["Ga", 0.5, 0.0, 0.2278], ["Ga", 0.6667, 0.3333, 0.2278], ["Ga", 0.8333, 0.6667, 0.2278], ["Ga", 0.8333, 0.1667, 0.2278], ["N", 0.1667, 0.6667, 0.2418], ["N", 0.3333, 1.0, 0.2418], ["N", 0.1667, 0.1667, 0.2418], ["N", 0.3333, 0.5, 0.2418], ["N", 0.5, 0.8333, 0.2418], ["N", 0.5, 0.3333, 0.2418], ["N", 0.6667, 0.6667, 0.2418], ["N", 0.8333, 1.0, 0.2418], ["N", 0.6667, 0.1667, 0.2418], ["N", 0.8333, 0.5, 0.2418], ["N", 0.0, 0.8333, 0.2418], ["N", 1.0, 0.3333, 0.2418], ["H", 0.3333, 1.0, 0.2642], ["H", 0.1667, 0.1667, 0.2642], ["H", 0.3333, 0.5, 0.2642], ["H", 0.5, 0.8333, 0.2642], ["H", 0.6667, 0.6667, 0.2642], ["H", 0.6667, 0.1667, 0.2642], ["H", 0.8333, 0.5, 0.2642], ["H", 0.0, 0.8333, 0.2642], ["H", 1.0, 0.3333, 0.2642], ["O", 0.8952, 0.7825, 0.7545], ["O", 0.1807, 0.9915, 0.8325], ["N", 0.3122, 0.8005, 0.7069], ["O", 0.3771, 0.8786, 0.9137], ["Sc", 0.3148, 0.5422, 0.9275], ["O", 0.4376, 0.6024, 0.7584], ["O", 0.6597, 0.0083, 0.9129], ["N", 0.1337, 0.3887, 0.7787], ["N", 0.7789, 0.0214, 0.6991], ["O", 0.9695, 0.4949, 0.8686], ["O", 0.116, 0.0162, 0.887], ["Si", 0.4422, 0.7274, 0.7772], ["Sc", 0.7481, 0.9012, 0.8183], ["O", 0.3714, 0.9138, 0.8139], ["Sc", 0.5275, 0.175, 0.6878], ["N", 0.1274, 0.4907, 0.6999], ["Sc", 0.6473, 0.1534, 0.9367], ["Si", 0.4044, 0.9102, 0.7338], ["O", 0.7062, 0.2679, 0.8901], ["Sc", 0.9651, 0.6687, 0.8803], ["O", 0.933, 0.6399, 0.7137], ["Sc", 0.3342, 0.303, 0.6816], ["N", 0.6584, 0.0307, 0.8355], ["O", 0.0516, 0.0688, 0.7538], ["Sc", 0.0127, 0.8607, 0.9458], ["O", 0.4265, 0.8084, 0.8609], ["O", 0.9487, 0.3162, 0.9074], ["O", 0.6262, 0.3098, 0.8234], ["O", 0.9077, 0.2489, 0.85], ["N", 0.9385, 0.9262, 0.8041], ["N", 0.9732, 0.4573, 0.8034], ["O", 0.7466, 0.297, 0.6961], ["O", 0.7915, 0.6465, 0.6565], ["O", 0.6655, 0.7077, 0.8438], ["O", 0.0356, 0.0354, 0.962], ["O", 0.3414, 0.7092, 0.9586], ["N", 0.3319, 0.6711, 0.6565], ["Sc", 0.6649, 0.6735, 0.9308], ["Si", 0.9403, 0.9492, 0.8882], ["Si", 0.3379, 0.8541, 0.9483], ["N", 0.9378, 0.7577, 0.846], ["Si", 0.9609, 0.344, 0.7677], ["O", 0.4451, 0.4185, 0.8566], ["O", 0.9381, 0.4569, 0.7477], ["Sc", 0.5728, 0.3334, 0.8678], ["N", 0.5217, 0.775, 0.8101], ["O", 0.7377, 0.5336, 0.8681], ["O", 0.7955, 0.1421, 0.6516], ["Si", 0.0357, 0.8638, 0.8179], ["Si", 0.7685, 0.9933, 0.9367], ["O", 0.3807, 0.5252, 0.7004], ["O", 0.1851, 0.3867, 0.9606], ["O", 0.3735, 0.1288, 0.8723], ["O", 0.1672, 0.252, 0.8492], ["Si", 0.7668, 0.6422, 0.8411], ["Si", 0.8342, 0.5065, 0.9506], ["Sc", 0.2905, 0.2686, 0.8813], ["Sc", 0.9312, 0.3055, 0.6856], ["Sc", 0.101, 0.3885, 0.865], ["Sc", 0.7819, 0.0873, 0.8745], ["Si", 0.2642, 0.5214, 0.6767], ["N", 0.6978, 0.8391, 0.955], ["O", 0.6572, 0.8393, 0.6545], ["O", 0.4942, 0.6273, 0.9042], ["Sc", 0.4587, 0.6138, 0.8542], ["N", 0.1862, 0.8462, 0.9574], ["N", 0.6789, 0.5962, 0.7188], ["O", 0.2023, 0.3559, 0.9044], ["Sc", 0.7431, 0.4383, 0.7224], ["O", 0.9441, 0.9877, 0.6524], ["N", 0.0858, 0.7737, 0.796], ["O", 0.2077, 0.3792, 0.6559], ["N", 0.8354, 0.6579, 0.9586], ["Sc", 0.2402, 0.5125, 0.7378], ["Sc", 0.2656, 0.3433, 0.8104], ["Sc", 0.7815, 0.2511, 0.819], ["O", 0.8066, 0.206, 0.7775], ["O", 0.9547, 0.4806, 0.9637], ["Si", 0.6088, 0.4067, 0.797], ["O", 0.3056, 0.9241, 0.7587], ["Si", 0.5096, 0.3489, 0.9459], ["O", 0.2529, 0.3241, 0.7359], ["O", 0.1978, 0.8318, 0.8747], ["N", 0.2621, 0.6752, 0.7812], ["O", 0.9717, 0.479, 0.6566], ["Si", 0.9191, 0.9318, 0.7681], ["O", 0.5044, 0.8651, 0.7546], ["N", 0.2487, 0.5132, 0.8321], ["O", 0.3789, 0.2141, 0.9604], ["O", 0.8988, 0.8623, 0.7017], ["O", 0.5154, 0.4973, 0.9579], ["N", 0.8136, 0.1433, 0.9575], ["Si", 0.251, 0.8259, 0.7878], ["Si", 0.8478, 0.7239, 0.7208], ["Si", 0.4962, 0.8957, 0.8286], ["N", 0.6676, 0.3555, 0.9573], ["Si", 0.9314, 0.0099, 0.6866], ["O", 0.4822, 0.9949, 0.9615], ["Sc", 0.7206, 0.0532, 0.7411], ["O", 0.7747, 0.9393, 0.767], ["N", 0.9078, 0.0433, 0.9128], ["Sc", 0.0314, 0.2351, 0.936], ["Si", 0.1541, 0.5203, 0.8026], ["O", 0.8664, 0.5124, 0.9151], ["N", 0.5148, 0.9779, 0.6612], ["O", 0.2321, 0.6173, 0.8956], ["O", 0.5366, 0.0608, 0.7242], ["Sc", 0.0788, 0.6411, 0.6862], ["Sc", 0.9192, 0.5815, 0.78], ["Si", 0.8698, 0.391, 0.8939], ["Si", 0.0913, 0.1982, 0.7313], ["N", 0.0781, 0.1572, 0.696], ["Sc", 0.6336, 0.6421, 0.6759], ["O", 0.7425, 0.5672, 0.8088], ["O", 0.9673, 0.2453, 0.7368], ["Si", 0.2262, 0.9924, 0.8655], ["O", 0.6943, 0.4167, 0.7665], ["N", 0.4532, 0.3871, 0.7896], ["O", 0.8942, 0.7964, 0.9051], ["O", 0.49, 0.4773, 0.6547], ["N", 0.3848, 0.1783, 0.6597], ["O", 0.2094, 0.8228, 0.6568], ["Sc", 0.4804, 0.4488, 0.7429], ["O", 0.8572, 0.9594, 0.8601], ["Si", 0.6808, 0.9903, 0.6677], ["Si", 0.3548, 0.8265, 0.6708], ["Si", 0.3096, 0.7786, 0.8858], ["O", 0.4984, 0.3464, 0.9106], ["O", 0.4989, 0.316, 0.7126]]}, "structure_after_r2scan": {"lattice_angstrom": [[9.567, 5.524, 0.0], [-9.567, 5.524, 0.0], [0.0, 0.0, 45.607]], "sites_fractional": [["Ga", 0.9973, 0.4952, 0.6167], ["Ga", 0.1709, 0.8293, 0.6161], ["Ga", 0.9968, 0.997, 0.6152], ["Ga", 0.1724, 0.3356, 0.6156], ["Ga", 0.3331, 0.6624, 0.6152], ["Ga", 0.3395, 0.1622, 0.6198], ["Ga", 0.4985, 0.4947, 0.6146], ["Ga", 0.6653, 0.8299, 0.6128], ["Ga", 0.5007, 0.997, 0.617], ["Ga", 0.6645, 0.3331, 0.6088], ["Ga", 0.8297, 0.6648, 0.6177], ["Ga", 0.8328, 0.1621, 0.6122], ["N", 0.1634, 0.6601, 0.6012], ["N", 0.3355, 0.9968, 0.6021], ["N", 0.17, 0.1651, 0.6035], ["N", 0.3349, 0.4992, 0.6002], ["N", 0.4982, 0.8321, 0.6006], ["N", 0.4971, 0.329, 0.6001], ["N", 0.6649, 0.6636, 0.6007], ["N", 0.8313, 0.9963, 0.599], ["N", 0.6639, 0.1646, 0.6009], ["N", 0.8336, 0.4995, 0.6014], ["N", 0.0019, 0.8297, 0.603], ["N", 0.0016, 0.3306, 0.6018], ["Ga", 0.1664, 0.6661, 0.5588], ["Ga", 0.3337, 0.0001, 0.5593], ["Ga", 0.1678, 0.1667, 0.5597], ["Ga", 0.3337, 0.5005, 0.5581], ["Ga", 0.4993, 0.8332, 0.5583], ["Ga", 0.4977, 0.3326, 0.5577], ["Ga", 0.6665, 0.6661, 0.5584], ["Ga", 0.8333, 0.999, 0.5573], ["Ga", 0.6652, 0.1647, 0.5576], ["Ga", 0.8351, 0.502, 0.5582], ["Ga", 0.0005, 0.8326, 0.5595], ["Ga", 0.0014, 0.3341, 0.5586], ["N", 0.0, 0.5, 0.5442], ["N", 0.1667, 0.8333, 0.5442], ["N", 0.0, 0.0, 0.5442], ["N", 0.1667, 0.3333, 0.5442], ["N", 0.3333, 0.6667, 0.5442], ["N", 0.3333, 0.1667, 0.5442], ["N", 0.5, 0.5, 0.5442], ["N", 0.6667, 0.8333, 0.5442], ["N", 0.5, 0.0, 0.5442], ["N", 0.6667, 0.3333, 0.5442], ["N", 0.8333, 0.6667, 0.5442], ["N", 0.8333, 0.1667, 0.5442], ["Ga", 0.0, 0.5, 0.5013], ["Ga", 0.1667, 0.8333, 0.5013], ["Ga", 0.0, 0.0, 0.5013], ["Ga", 0.1667, 0.3333, 0.5013], ["Ga", 0.3333, 0.6667, 0.5013], ["Ga", 0.3333, 0.1667, 0.5013], ["Ga", 0.5, 0.5, 0.5013], ["Ga", 0.6667, 0.8333, 0.5013], ["Ga", 0.5, 0.0, 0.5013], ["Ga", 0.6667, 0.3333, 0.5013], ["Ga", 0.8333, 0.6667, 0.5013], ["Ga", 0.8333, 0.1667, 0.5013], ["N", 0.1667, 0.6667, 0.4873], ["N", 0.3333, 1.0, 0.4873], ["N", 0.1667, 0.1667, 0.4873], ["N", 0.3333, 0.5, 0.4873], ["N", 0.5, 0.8333, 0.4873], ["N", 0.5, 0.3333, 0.4873], ["N", 0.6667, 0.6667, 0.4873], ["N", 0.8333, 1.0, 0.4873], ["N", 0.6667, 0.1667, 0.4873], ["N", 0.8333, 0.5, 0.4873], ["N", 0.0, 0.8333, 0.4873], ["N", 1.0, 0.3333, 0.4873], ["Ga", 0.1667, 0.6667, 0.4444], ["Ga", 0.3333, 1.0, 0.4444], ["Ga", 0.1667, 0.1667, 0.4444], ["Ga", 0.3333, 0.5, 0.4444], ["Ga", 0.5, 0.8333, 0.4444], ["Ga", 0.5, 0.3333, 0.4444], ["Ga", 0.6667, 0.6667, 0.4444], ["Ga", 0.8333, 1.0, 0.4444], ["Ga", 0.6667, 0.1667, 0.4444], ["Ga", 0.8333, 0.5, 0.4444], ["Ga", 0.0, 0.8333, 0.4444], ["Ga", 1.0, 0.3333, 0.4444], ["N", 0.0, 0.5, 0.4303], ["N", 0.1667, 0.8333, 0.4303], ["N", 0.0, 0.0, 0.4303], ["N", 0.1667, 0.3333, 0.4303], ["N", 0.3333, 0.6667, 0.4303], ["N", 0.3333, 0.1667, 0.4303], ["N", 0.5, 0.5, 0.4303], ["N", 0.6667, 0.8333, 0.4303], ["N", 0.5, 0.0, 0.4303], ["N", 0.6667, 0.3333, 0.4303], ["N", 0.8333, 0.6667, 0.4303], ["N", 0.8333, 0.1667, 0.4303], ["Ga", 0.0, 0.5, 0.3874], ["Ga", 0.1667, 0.8333, 0.3874], ["Ga", 0.0, 0.0, 0.3874], ["Ga", 0.1667, 0.3333, 0.3874], ["Ga", 0.3333, 0.6667, 0.3874], ["Ga", 0.3333, 0.1667, 0.3874], ["Ga", 0.5, 0.5, 0.3874], ["Ga", 0.6667, 0.8333, 0.3874], ["Ga", 0.5, 0.0, 0.3874], ["Ga", 0.6667, 0.3333, 0.3874], ["Ga", 0.8333, 0.6667, 0.3874], ["Ga", 0.8333, 0.1667, 0.3874], ["N", 0.1667, 0.6667, 0.3734], ["N", 0.3333, 1.0, 0.3734], ["N", 0.1667, 0.1667, 0.3734], ["N", 0.3333, 0.5, 0.3734], ["N", 0.5, 0.8333, 0.3734], ["N", 0.5, 0.3333, 0.3734], ["N", 0.6667, 0.6667, 0.3734], ["N", 0.8333, 1.0, 0.3734], ["N", 0.6667, 0.1667, 0.3734], ["N", 0.8333, 0.5, 0.3734], ["N", 0.0, 0.8333, 0.3734], ["N", 1.0, 0.3333, 0.3734], ["H", 0.3333, 1.0, 0.351], ["H", 0.1667, 0.1667, 0.351], ["H", 0.3333, 0.5, 0.351], ["H", 0.5, 0.8333, 0.351], ["H", 0.6667, 0.6667, 0.351], ["H", 0.6667, 0.1667, 0.351], ["H", 0.8333, 0.5, 0.351], ["H", 0.0, 0.8333, 0.351], ["H", 1.0, 0.3333, 0.351], ["Ga", 0.9975, 0.4989, 0.002], ["Ga", 0.1668, 0.8351, 0.9991], ["Ga", 0.0053, 0.0118, 0.0016], ["Ga", 0.1712, 0.3429, 0.9997], ["Ga", 0.3345, 0.673, 0.9998], ["Ga", 0.3354, 0.1713, 1.0], ["Ga", 0.5029, 0.5033, 0.0007], ["Ga", 0.6726, 0.8369, 0.9968], ["Ga", 0.4986, 0.0023, 0.0025], ["Ga", 0.6662, 0.3364, 0.0009], ["Ga", 0.8311, 0.6668, 0.0001], ["Ga", 0.8317, 0.1649, 0.9985], ["N", 0.1665, 0.6677, 0.0141], ["N", 0.3318, 0.0033, 0.0146], ["N", 0.1737, 0.1777, 0.0144], ["N", 0.3388, 0.5087, 0.0133], ["N", 0.5046, 0.8366, 0.0133], ["N", 0.5015, 0.3378, 0.0149], ["N", 0.6665, 0.6702, 0.0137], ["N", 0.8334, 0.0013, 0.0143], ["N", 0.667, 0.1696, 0.0137], ["N", 0.8311, 0.5016, 0.0157], ["N", 0.0003, 0.8371, 0.0132], ["N", 0.9989, 0.3315, 0.014], ["Ga", 0.1668, 0.6671, 0.0569], ["Ga", 0.3326, 0.0005, 0.0571], ["Ga", 0.1681, 0.1686, 0.057], ["Ga", 0.3341, 0.5012, 0.0567], ["Ga", 0.5015, 0.8333, 0.0565], ["Ga", 0.5003, 0.3339, 0.0573], ["Ga", 0.6669, 0.6678, 0.0566], ["Ga", 0.8326, 0.9998, 0.0567], ["Ga", 0.6676, 0.1676, 0.0569], ["Ga", 0.8328, 0.5003, 0.0576], ["Ga", 0.0002, 0.8336, 0.0564], ["Ga", 0.9995, 0.3322, 0.0567], ["N", 0.0, 0.5, 0.071], ["N", 0.1667, 0.8333, 0.071], ["N", 0.0, 0.0, 0.071], ["N", 0.1667, 0.3333, 0.071], ["N", 0.3333, 0.6667, 0.071], ["N", 0.3333, 0.1667, 0.071], ["N", 0.5, 0.5, 0.071], ["N", 0.6667, 0.8333, 0.071], ["N", 0.5, 0.0, 0.071], ["N", 0.6667, 0.3333, 0.071], ["N", 0.8333, 0.6667, 0.071], ["N", 0.8333, 0.1667, 0.071], ["Ga", 0.0, 0.5, 0.1139], ["Ga", 0.1667, 0.8333, 0.1139], ["Ga", 0.0, 0.0, 0.1139], ["Ga", 0.1667, 0.3333, 0.1139], ["Ga", 0.3333, 0.6667, 0.1139], ["Ga", 0.3333, 0.1667, 0.1139], ["Ga", 0.5, 0.5, 0.1139], ["Ga", 0.6667, 0.8333, 0.1139], ["Ga", 0.5, 0.0, 0.1139], ["Ga", 0.6667, 0.3333, 0.1139], ["Ga", 0.8333, 0.6667, 0.1139], ["Ga", 0.8333, 0.1667, 0.1139], ["N", 0.1667, 0.6667, 0.1279], ["N", 0.3333, 1.0, 0.1279], ["N", 0.1667, 0.1667, 0.1279], ["N", 0.3333, 0.5, 0.1279], ["N", 0.5, 0.8333, 0.1279], ["N", 0.5, 0.3333, 0.1279], ["N", 0.6667, 0.6667, 0.1279], ["N", 0.8333, 1.0, 0.1279], ["N", 0.6667, 0.1667, 0.1279], ["N", 0.8333, 0.5, 0.1279], ["N", 0.0, 0.8333, 0.1279], ["N", 1.0, 0.3333, 0.1279], ["Ga", 0.1667, 0.6667, 0.1708], ["Ga", 0.3333, 1.0, 0.1708], ["Ga", 0.1667, 0.1667, 0.1708], ["Ga", 0.3333, 0.5, 0.1708], ["Ga", 0.5, 0.8333, 0.1708], ["Ga", 0.5, 0.3333, 0.1708], ["Ga", 0.6667, 0.6667, 0.1708], ["Ga", 0.8333, 1.0, 0.1708], ["Ga", 0.6667, 0.1667, 0.1708], ["Ga", 0.8333, 0.5, 0.1708], ["Ga", 0.0, 0.8333, 0.1708], ["Ga", 1.0, 0.3333, 0.1708], ["N", 0.0, 0.5, 0.1849], ["N", 0.1667, 0.8333, 0.1849], ["N", 0.0, 0.0, 0.1849], ["N", 0.1667, 0.3333, 0.1849], ["N", 0.3333, 0.6667, 0.1849], ["N", 0.3333, 0.1667, 0.1849], ["N", 0.5, 0.5, 0.1849], ["N", 0.6667, 0.8333, 0.1849], ["N", 0.5, 0.0, 0.1849], ["N", 0.6667, 0.3333, 0.1849], ["N", 0.8333, 0.6667, 0.1849], ["N", 0.8333, 0.1667, 0.1849], ["Ga", 0.0, 0.5, 0.2278], ["Ga", 0.1667, 0.8333, 0.2278], ["Ga", 0.0, 0.0, 0.2278], ["Ga", 0.1667, 0.3333, 0.2278], ["Ga", 0.3333, 0.6667, 0.2278], ["Ga", 0.3333, 0.1667, 0.2278], ["Ga", 0.5, 0.5, 0.2278], ["Ga", 0.6667, 0.8333, 0.2278], ["Ga", 0.5, 0.0, 0.2278], ["Ga", 0.6667, 0.3333, 0.2278], ["Ga", 0.8333, 0.6667, 0.2278], ["Ga", 0.8333, 0.1667, 0.2278], ["N", 0.1667, 0.6667, 0.2418], ["N", 0.3333, 1.0, 0.2418], ["N", 0.1667, 0.1667, 0.2418], ["N", 0.3333, 0.5, 0.2418], ["N", 0.5, 0.8333, 0.2418], ["N", 0.5, 0.3333, 0.2418], ["N", 0.6667, 0.6667, 0.2418], ["N", 0.8333, 1.0, 0.2418], ["N", 0.6667, 0.1667, 0.2418], ["N", 0.8333, 0.5, 0.2418], ["N", 0.0, 0.8333, 0.2418], ["N", 1.0, 0.3333, 0.2418], ["H", 0.3333, 1.0, 0.2642], ["H", 0.1667, 0.1667, 0.2642], ["H", 0.3333, 0.5, 0.2642], ["H", 0.5, 0.8333, 0.2642], ["H", 0.6667, 0.6667, 0.2642], ["H", 0.6667, 0.1667, 0.2642], ["H", 0.8333, 0.5, 0.2642], ["H", 0.0, 0.8333, 0.2642], ["H", 1.0, 0.3333, 0.2642], ["O", 0.8918, 0.7719, 0.7547], ["O", 0.1729, 0.9816, 0.8324], ["N", 0.3112, 0.8004, 0.7063], ["O", 0.3697, 0.8731, 0.9135], ["Sc", 0.3081, 0.5341, 0.927], ["O", 0.4347, 0.5918, 0.7586], ["O", 0.6528, 0.9997, 0.9133], ["N", 0.1298, 0.3779, 0.7786], ["N", 0.775, 0.0096, 0.6991], ["O", 0.9598, 0.4842, 0.8683], ["O", 0.1064, 0.0045, 0.8869], ["Si", 0.4369, 0.7165, 0.7773], ["Sc", 0.7415, 0.8891, 0.8183], ["O", 0.3641, 0.9029, 0.814], ["Sc", 0.5277, 0.1684, 0.6883], ["N", 0.1298, 0.4863, 0.7003], ["Sc", 0.6411, 0.1466, 0.9363], ["Si", 0.4023, 0.9029, 0.7342], ["O", 0.698, 0.2568, 0.8903], ["Sc", 0.9581, 0.6582, 0.8805], ["O", 0.9333, 0.6329, 0.7136], ["Sc", 0.3364, 0.3002, 0.682], ["N", 0.6512, 0.0211, 0.8353], ["O", 0.0448, 0.0568, 0.7531], ["Sc", 0.0058, 0.8573, 0.9457], ["O", 0.4196, 0.7993, 0.8611], ["O", 0.9426, 0.3089, 0.9076], ["O", 0.621, 0.2994, 0.8234], ["O", 0.9, 0.2373, 0.8505], ["N", 0.9324, 0.9156, 0.8039], ["N", 0.9682, 0.4454, 0.803], ["O", 0.7468, 0.2897, 0.6954], ["O", 0.7891, 0.6418, 0.6561], ["O", 0.6585, 0.6957, 0.843], ["O", 0.0305, 0.0332, 0.9618], ["O", 0.3357, 0.705, 0.9582], ["N", 0.3325, 0.6677, 0.6568], ["Sc", 0.6599, 0.666, 0.9303], ["Si", 0.931, 0.9385, 0.8882], ["Si", 0.3313, 0.8496, 0.9481], ["N", 0.931, 0.7455, 0.8458], ["Si", 0.9568, 0.3342, 0.7678], ["O", 0.4356, 0.4062, 0.8557], ["O", 0.9284, 0.4436, 0.7476], ["Sc", 0.5646, 0.3228, 0.8676], ["N", 0.5147, 0.7649, 0.8103], ["O", 0.7289, 0.5223, 0.868], ["O", 0.7984, 0.1368, 0.6518], ["Si", 0.0292, 0.8526, 0.8178], ["Si", 0.763, 0.9861, 0.9368], ["O", 0.3809, 0.5177, 0.7004], ["O", 0.1812, 0.3794, 0.96], ["O", 0.3648, 0.1188, 0.8722], ["O", 0.1584, 0.241, 0.8491], ["Si", 0.7602, 0.6309, 0.841], ["Si", 0.8295, 0.5001, 0.9504], ["Sc", 0.2823, 0.2583, 0.8811], ["Sc", 0.9355, 0.3006, 0.6862], ["Sc", 0.0937, 0.3784, 0.8648], ["Sc", 0.772, 0.0754, 0.8745], ["Si", 0.2661, 0.5178, 0.677], ["N", 0.6945, 0.8317, 0.955], ["O", 0.6556, 0.8344, 0.654], ["O", 0.488, 0.6174, 0.9039], ["Sc", 0.4523, 0.6037, 0.8536], ["N", 0.1801, 0.8432, 0.9572], ["N", 0.6784, 0.5881, 0.7184], ["O", 0.1956, 0.3487, 0.9038], ["Sc", 0.7431, 0.4299, 0.7222], ["O", 0.941, 0.976, 0.6525], ["N", 0.0798, 0.7631, 0.7958], ["O", 0.2074, 0.376, 0.6559], ["N", 0.8323, 0.6522, 0.9582], ["Sc", 0.238, 0.4977, 0.7385], ["Sc", 0.2618, 0.3337, 0.8109], ["Sc", 0.7774, 0.2416, 0.8189], ["O", 0.8035, 0.1943, 0.7774], ["O", 0.9509, 0.4754, 0.9633], ["Si", 0.6028, 0.3961, 0.7973], ["O", 0.3027, 0.9156, 0.7589], ["Si", 0.5048, 0.3425, 0.9458], ["O", 0.2514, 0.3117, 0.7355], ["O", 0.1898, 0.8216, 0.8744], ["N", 0.2568, 0.6644, 0.7808], ["O", 0.9779, 0.4771, 0.6567], ["Si", 0.9136, 0.9208, 0.7681], ["O", 0.4994, 0.8532, 0.7543], ["N", 0.2439, 0.5038, 0.8321], ["O", 0.374, 0.2088, 0.9605], ["O", 0.8995, 0.8551, 0.7019], ["O", 0.5124, 0.492, 0.9577], ["N", 0.8081, 0.1365, 0.9572], ["Si", 0.2454, 0.8153, 0.7878], ["Si", 0.8471, 0.7157, 0.7209], ["Si", 0.4888, 0.8852, 0.8287], ["N", 0.6629, 0.3497, 0.9572], ["Si", 0.928, 0.001, 0.6865], ["O", 0.4759, 0.9907, 0.9612], ["Sc", 0.717, 0.0428, 0.7411], ["O", 0.7685, 0.9262, 0.7664], ["N", 0.9, 0.034, 0.9125], ["Sc", 0.0264, 0.2278, 0.9356], ["Si", 0.1496, 0.5101, 0.8024], ["O", 0.857, 0.5019, 0.9148], ["N", 0.5163, 0.9752, 0.6608], ["O", 0.2247, 0.6102, 0.8957], ["O", 0.5363, 0.0531, 0.7248], ["Sc", 0.0832, 0.6385, 0.6867], ["Sc", 0.9129, 0.5715, 0.78], ["Si", 0.8615, 0.3808, 0.8938], ["Si", 0.0879, 0.1882, 0.731], ["N", 0.0726, 0.1518, 0.6954], ["Sc", 0.6326, 0.6382, 0.6761], ["O", 0.7367, 0.5561, 0.8088], ["O", 0.9668, 0.2392, 0.7364], ["Si", 0.2176, 0.9822, 0.8654], ["O", 0.6852, 0.4075, 0.7662], ["N", 0.4474, 0.3764, 0.7898], ["O", 0.8844, 0.7864, 0.9052], ["O", 0.4889, 0.4755, 0.6543], ["N", 0.3889, 0.1774, 0.6592], ["O", 0.211, 0.8195, 0.6561], ["Sc", 0.482, 0.4385, 0.744], ["O", 0.8479, 0.9474, 0.86], ["Si", 0.6809, 0.9853, 0.6677], ["Si", 0.3558, 0.8244, 0.6706], ["Si", 0.3029, 0.771, 0.8858], ["O", 0.4922, 0.338, 0.9106], ["O", 0.5003, 0.3092, 0.7122]]}, "definitions": "The barrier for holes is the channel's valence edge less the insulator's, and that for electrons is the insulator's conduction edge less the channel's. By our own rule, the glass's valence edge passes over one filled level for every 20 anions, which in oxides usually puts it 0.2 to 0.7 eV under the highest, and with nitrogen can put it further. Its conduction edge passes over up to as many empty levels that are spread over fewer than ten atoms.", "run_times": ["r²SCAN and HSE06 on the channel's crystal (4 atoms): 11 s on 16 vCPUs (Intel Xeon).", "melt, quench and vibrations of the glass with PET-MAD, 6 runs (116 atoms): 2,148 to 4,333 s each on 4 vCPUs (AMD EPYC).", "r²SCAN relaxation of the glass in the DFT code, 6 runs (116 atoms): 137 to 401 s each on 16 vCPUs (AMD EPYC, Intel Xeon).", "levels of the glass in the DFT code, once with HSE06 and twice with dielectric-dependent PBE0, 6 runs (116 atoms): 233 to 393 s each on 16 vCPUs (AMD EPYC, Intel Xeon).", "melt and quench of the insulator on the channel with PET-MAD, 10 runs (297 atoms): 944 to 4,767 s each on 16 vCPUs (AMD EPYC, Intel Xeon).", "r²SCAN relaxation of the stack in the DFT code, 10 runs (387 atoms): 344 to 1,534 s each on 16 vCPUs (AMD EPYC, Intel Xeon)."]}